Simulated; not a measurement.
{"formula": "K3NaF6", "space_group": "C2/c", "property": "effective masses", "method": {"name": "r²SCAN without spin–orbit coupling or phonons, as the bare bands' conductivity masses, averaged over each edge's carriers at 300 K", "program": "The DFT code and BoltzTraP2 26.3.1"}, "notes": ["A carrier's mass is the harmonic mean over directions.", "The distance to the next band is the least at one k-point, among the states within 0.1 eV of the edge.", "The moments are held in their order, which a real crystal may have lost at 300 K. Another order, even of nearly the same energy, can halve or double a heavy mass.", "Values are capped at 50 mₑ. A heavier mass is only rough, and the interpolation's noise can make it far too light.", "Coordinates of k are in the reciprocal axes of the conventional cell.", "The remaining notes are on the crystal's structure and ground state.", "Where the moments lie on non-metals, the gap in r²SCAN can be far narrower than a hybrid functional's.", "r²SCAN can choose the wrong magnetic order, or give one to a crystal that really has none."], "caution": "Some of these results are doubtful; see the notes after them.", "structure": {"cell": {"a": 11.237, "b": 9.118, "c": 7.29, "beta": 94.93}, "sites": [["K", "4e", 0, 0.6046, 0.25], ["K", "8f", 0.1457, 0.0758, 0.6092], ["Na", "4c", 0.25, 0.25, 0], ["F", "8f", 0.0749, 0.1609, 0.9325], ["F", "8f", 0.1633, 0.4674, 0.0786], ["F", "8f", 0.2377, 0.3541, 0.6926]], "relaxed_in": "r²SCAN", "starting_structure": "a calculated one from the Alexandria database"}, "values": {"electron_mass_mₑ": "over 50", "electron_masses_by_direction_mₑ": {"along b": "over 50", "normal to the ab plane": "over 50", "along a": "over 50"}, "electron_density_of_states_mass_mₑ": 32, "effective_density_of_conduction_states_at_300_K_per_cm3": 4.6e+21, "conduction_bottom_at": "zone-boundary point k = (0.5, 0.5, 0)", "distance_to_the_next_conduction_band_of_its_spin_eV": 0.0, "hole_mass_mₑ": "over 50", "hole_masses_by_direction_mₑ": {"at 9° from [101]": 47, "at 15° from [10−1]": "over 50", "along b": "over 50"}, "hole_density_of_states_mass_mₑ": 29, "effective_density_of_valence_states_at_300_K_per_cm3": 3.9e+21, "valence_top_at": "Γ", "distance_to_the_next_valence_band_of_its_spin_eV": 0.0}, "ground_state": {"method": "r²SCAN", "program": "dft", "energy_above_hull_meV_per_atom": 59, "magnetic_order": "antiferromagnetic"}, "notes_on_the_results": {"notes": ["The conduction band comes within 0.02 eV of its bottom at a point near k = (0.09, 0.48, −0.02) too.", "Electrons, whose edge lies at the zone-boundary point k = (0.5, 0.5, 0): 100 mₑ along b, 180 normal to the ab plane and 2000 along a, with a harmonic mean of 190. Their band comes within 0.02 eV of that edge at a point near k = (0.09, 0.48, −0.02), where the gap counts as direct. Their density-of-states mass, with all bands and valleys, is 32.2 mₑ. At the edge's own wavevector, the next band of its spin lies 0.03 eV higher. Among the states within 0.1 eV of the edge, that vertical distance falls to zero.", "The valence band comes within 0.02 eV of its top at a point near k = (0.09, 0.48, −0.02) too.", "Holes, whose edge lies at Γ: 46.7 mₑ at 9° from [101], 240 at 15° from [10−1] and 540 along b, with a harmonic mean of 110. Their band comes within 0.02 eV of that edge at a point near k = (0.09, 0.48, −0.02), where the gap counts as direct. Their density-of-states mass, with all bands and valleys, is 28.8 mₑ. At the edge's own wavevector, the next band of its spin lies 0.05 eV lower. Among the states within 0.1 eV of the edge, that vertical distance falls to zero.", "The gap of these bands, 1.10 eV, is well under HSE06's, 2.78, so their edges may be other states than the real ones, or have other shapes.", "The remaining notes are on the crystal's structure and ground state.", "The crystal's relaxation began in space group R-3c with 20 atoms in the primitive cell, and didn't keep that symmetry.", "Against the structure on which the magnetic orders were first compared, the lowest one's relaxation strains the crystal by up to 7.8% and shifts atoms by up to 0.32 Å."], "on_the_method": {"known_error": "We have no test on magnets or on bands as narrow as its electrons' and holes', whose masses depend strongly on the functional, and whose real carriers often hop as small polarons."}}, "run_times": {"this_property": ["r²SCAN single point with band energies, 4 runs (20 atoms, 5×5×5 k-mesh, spin-polarised): from 46 s (bands at 40 k-points) to 3.5 min (bands at 320 k-points) on 16 vCPUs (Intel Xeon), summing to 8.1 min.", "BoltzTraP2, band interpolation and Boltzmann transport (20 atoms, 26 bands, 46 irreducible k-points): 5 s on 4 vCPUs (AMD EPYC).", "Together these used 2.2 vCPU-hours."]}}